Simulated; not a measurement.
{"formula": "C24H32CuN4O6", "space_group": "P-1", "property": "band gap", "method": {"name": "HSE06, without phonons or spin–orbit coupling", "program": "dft", "known_error": "In our tests on nine magnetic oxides of copper, HSE06's gap was always wider than the measured one, by 1.4 eV on average."}, "notes": ["Excitations within a partly filled d shell can absorb light far below this gap.", "Coordinates of k are in the reciprocal axes of the conventional cell.", "The remaining notes are on the crystal's structure and ground state.", "r²SCAN binds monovalent Cu in oxides too weakly against divalent Cu and the metal, by about 0.1 eV for each Cu atom in our test against measurement. So it makes Cu₂O unstable against CuO and Cu, though the real one is stable.", "r²SCAN+rVV10 can choose the wrong magnetic order, or give one to a crystal that really has none."], "caution": "The crystal's structure or ground state is in some doubt; see the notes after the results.", "values": {"band_gap_eV": 3.91, "gap_type": "direct", "valence_top_at": "zone-boundary point k = (0, 0.5, 0)", "conduction_bottom_at": "zone-boundary point k = (0, 0.5, 0)", "least_direct_gap_eV": 3.91, "sizes_of_the_largest_moments_within_atomic_spheres_μB": {"Cu": 0.73}}, "structure": {"cell": {"a": 6.704, "b": 8.859, "c": 10.928, "alpha": 76.66, "beta": 75.77, "gamma": 71.54}, "sites": [["N", "2i", 0.0175, 0.7699, 0.0504], ["N", "2i", 0.1687, 0.5103, 0.112], ["H", "2i", 0.0103, 0.7174, 0.3305], ["H", "2i", 0.091, 0.745, 0.4628], ["H", "2i", 0.0723, 0.939, 0.573], ["H", "2i", 0.0861, 0.6946, 0.7356], ["H", "2i", 0.1493, 0.4143, 0.3912], ["H", "2i", 0.2292, 0.4414, 0.5247], ["H", "2i", 0.2795, 0.3996, 0.1291], ["H", "2i", 0.2983, 0.1152, 0.4531], ["H", "2i", 0.3285, 0.864, 0.6165], ["H", "2i", 0.296, 0.1277, 0.2019], ["H", "2i", 0.3538, 0.6699, 0.002], ["H", "2i", 0.3629, 0.134, 0.5948], ["H", "2i", 0.3474, 0.7082, 0.253], ["H", "2i", 0.4413, 0.1105, 0.8795], ["H", "2i", 0.4828, 0.5802, 0.6766], ["H", "2i", 0.5305, 0.1368, 0.19], ["Cu", "1a", 0, 0, 0], ["C", "2i", 0.0442, 0.2707, 0.5681], ["C", "2i", 0.0475, 0.4649, 0.8408], ["C", "2i", 0.0739, 0.9708, 0.7586], ["C", "2i", 0.0951, 0.4256, 0.4928], ["C", "2i", 0.143, 0.3004, 0.8807], ["C", "2i", 0.1646, 0.5694, 0.7669], ["C", "2i", 0.1811, 0.963, 0.6208], ["C", "2i", 0.1988, 0.6527, 0.0482], ["C", "2i", 0.235, 0.122, 0.5547], ["C", "2i", 0.3638, 0.2362, 0.8487], ["C", "2i", 0.3839, 0.504, 0.7345], ["C", "2i", 0.4813, 0.34, 0.7748], ["O", "2i", 0.1233, 0.0052, 0.2062], ["O", "2i", 0.1966, 0.9582, 0.8366], ["O", "2i", 0.3809, 0.2016, 0.196]], "relaxed_in": "r²SCAN+rVV10", "starting_structure": "a measured one from the Crystallography Open Database"}, "ground_state": {"method": "r²SCAN+rVV10", "program": "dft", "energy_above_hull_meV_per_atom": 126, "band_gap_eV": 1.88, "magnetic_order": "ferromagnetic", "kind_of_order_is_decided_in_this_method": false}, "notes_on_the_results": {"notes": ["Both edges belong to the minority spin.", "The valence bands are as high at the zone-boundary point k = (0, 0, 0.5), to within 0.01 eV.", "The conduction bands are as low at the zone-boundary point k = (0.5, 0, 0), to within 0.01 eV.", "The remaining notes are on the crystal's structure and ground state.", "Its volume ends 6% smaller than in the measured structure from which it began. The calculation leaves out thermal and zero-point expansion.", "The magnetic order is undecided, since the lowest states are too close to rank with confidence."]}, "run_times": {"this_property": ["HSE06 single point with band energies (67 atoms, 12 k-points, bands at 6 k-points, spin-polarised): 79 s on 16 vCPUs (AMD EPYC)."]}}